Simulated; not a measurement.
{"formula": "Ag2Ni(BO3)2", "space_group": "C2/m", "property": "effective masses", "method": {"name": "r²SCAN+U without spin–orbit coupling or phonons, as the bare bands' conductivity masses, averaged over each edge's carriers at 300 K", "program": "The DFT code and BoltzTraP2 26.3.1", "known_error": "We have no test on magnets, whose masses depend strongly on the functional and the U."}, "notes": ["A carrier's mass is the harmonic mean over directions.", "The distance to the next band is the least at one k-point, among the states within 0.1 eV of the edge.", "The moments are held in their order, which a real crystal may have lost at 300 K. Another order, even of nearly the same energy, can halve or double a heavy mass.", "Values are capped at 50 mₑ. A heavier mass is only rough, and the interpolation's noise can make it far too light.", "These masses can depend strongly on the U, and with the same U two codes differed by a quarter in one of our tests. Real carriers in such a crystal may hop as small polarons, which are left out.", "The remaining notes are on the crystal's structure and ground state.", "In our tests on oxides of divalent Mn or Ni, the gap in r²SCAN with a U was mostly too narrow, by up to 1.8 eV.", "r²SCAN+U can choose the wrong magnetic order, or give one to a crystal that really has none."], "caution": "Some of these results are doubtful; see the notes after them.", "structure": {"cell": {"a": 8.589, "b": 5.08, "c": 6.161, "beta": 119.29}, "sites": [["Ag", "4i", 0.2089, 0, 0.6752], ["Ni", "2a", 0, 0, 0], ["B", "4i", 0.4414, 0, 0.2281], ["O", "4i", 0.2686, 0, 0.1645], ["O", "8j", 0.0348, 0.2693, 0.2668]], "relaxed_in": "r²SCAN+U (U = 2.4 eV on Ni)", "starting_structure": "a calculated one from the Open Quantum Materials Database"}, "values": {"electron_mass_mₑ": 2.9, "electron_masses_by_direction_mₑ": {"along a": 1.2, "along b": 4.9, "normal to the ab plane": "over 50"}, "electron_density_of_states_mass_mₑ": 4.4, "effective_density_of_conduction_states_at_300_K_per_cm3": 2.3e+20, "distance_to_the_next_conduction_band_of_its_spin_eV": 0.06, "hole_mass_mₑ": 1.9, "hole_masses_by_direction_mₑ": {"along b": 0.87, "along a": 2.5, "normal to the ab plane": 34}, "hole_density_of_states_mass_mₑ": 2.5, "effective_density_of_valence_states_at_300_K_per_cm3": 9.8e+19, "distance_to_the_next_valence_band_of_its_spin_eV": 0.11}, "ground_state": {"method": "r²SCAN+U", "program": "dft", "energy_above_hull_meV_per_atom": 143, "magnetic_order": "antiferromagnetic"}, "notes_on_the_results": {"notes": ["Electrons: 1.23 mₑ along a, 4.87 along b and 5400 normal to the ab plane, with a harmonic mean of 2.94. Their density-of-states mass, with all bands and valleys, is 4.37 mₑ. At the edge's own wavevector, the next band of its spin lies 0.11 eV higher. Among the states within 0.1 eV of the edge, that vertical distance falls to about 0.06 eV.", "The gap of these bands, 0.25 eV, is well under HSE06's, 1.07, but HSE06 can overstate the gaps of such compounds, so either may be the nearer.", "The real crystal may be a metal, without these band edges.", "The magnetic cell is twice as large as the crystal's primitive cell. That folds the bands, so the next band can be the same one, brought from another wavevector."]}, "run_times": {"this_property": ["r²SCAN+U single point with band energies, 5 runs (22 atoms, 180 k-points, spin-polarised): from 21 s (bands at 72 k-points) to 51 s (bands at 320 k-points) on 16 vCPUs (AMD EPYC), summing to 3.5 min.", "BoltzTraP2, band interpolation and Boltzmann transport (22 atoms, 14 bands, 585 irreducible k-points): 8 s on 4 vCPUs (AMD EPYC).", "Together these used 56 vCPU-minutes."]}}